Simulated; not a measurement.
{"formula": "Cs2HfI6", "space_group": "Fm-3m", "property": "relaxed structure and formation energy", "method": {"name": "r²SCAN+rVV10", "program": "our DFT code", "known_error": "On compounds with a large volume per atom in our tests, it missed measured formation enthalpies by 0.06 eV per atom and volumes by 1.7% on average. Its competing phases and elements may have used one too. Put on one zero, their energies agreed within 0.13 meV per atom in nine of ten, but about one magnetic run in fifty ended in another state."}, "notes": ["A learned potential took the relaxation's first steps, and DFT finished it. No distortion of lower symmetry was looked for, except any that an order of spins or orbitals brings, so the crystal may be unstable against one.", "The values with spin–orbit coupling rest on a further run, with no atom moved. All the others leave it out. In our tests on six compounds, our DFT code and VASP differed by 0.01 eV per atom on average in the coupling's effect on the formation energy.", "The hull is built from a list of measured and predicted phases of these elements, in the same method. Most of those were relaxed by a learned potential and then loosely by DFT, which in a few left the potential's cell as it was.", "In our tests the cohesive energies of 22 transition metals missed by 0.4 eV per atom on average, and a compound carries its elements' errors in proportion.", "The formation energy is relative to bcc Cs, hcp Hf and solid I₂.", "Our list of phases has no other structure of this formula, so none was compared.", "The gap of a halide in r²SCAN+rVV10 is typically 25 to 35% too narrow, by our tests.", "With spin–orbit coupling a gap in r²SCAN+rVV10 is usually too narrow, so it needn't be nearer the real one than the gap without."], "values": {"formation_energy_eV_per_atom": -1.459, "energy_above_hull_meV_per_atom": 0, "cohesive_energy_eV_per_atom": 3.34, "band_gap_eV": 2.41, "gap_is_direct": false, "least_direct_gap_eV": 2.44, "density_g_per_cm3": 5.16, "volume_Å3_per_atom": 43.13, "magnetic_order": "none", "formation_energy_with_spin_orbit_eV_per_atom": -1.444, "band_gap_with_spin_orbit_eV": 2.19, "least_direct_gap_with_spin_orbit_eV": 2.19, "dimensions_of_bonding": 3, "is_polar": false, "nearest_neighbours_Å": {"Hf–I": 2.84, "Cs–I": 4.09}, "neighbours": {"Cs": "12 I at 4.09 Å [CsI₁₂ cuboctahedron]", "Hf": "6 I at 2.84 Å [HfI₆ octahedron]", "I": "1 Hf at 2.84 Å and 4 Cs at 4.09 Å"}, "lowest_mixture_of_other_formulas": [{"formula": "CsHf2I9", "space_group": "P2/c", "share_of_atoms": 0.667, "formation_energy_eV_per_atom": -1.184, "structure_is_by_analogy": true}, {"formula": "CsI", "space_group": "Pm-3m", "share_of_atoms": 0.333, "formation_energy_eV_per_atom": -1.802, "structure_is_from": "the Materials Project"}], "energy_above_that_mixture_meV_per_atom": -69}, "measured": ["Measured at an unlisted temperature: a = 11.609 Å (Inorganica Chimica Acta 64, 131, 1982; COD 1530776). The relaxed volume is 0.8% smaller. In the measured cell, the relaxed fractional coordinates put every atom within 0.03 Å of its measured place.", "Measured: volume 43.46 Å³/atom (diffraction)."], "structure": {"cell": {"a": 11.579}, "sites": [["Cs", "8c", 0.25, 0.25, 0.25], ["Hf", "4a", 0, 0, 0], ["I", "24e", 0.2456, 0, 0]], "relaxed_in": "r²SCAN+rVV10", "before_relaxation": {"source": "a measured one from the Crystallography Open Database", "space_group": "Fm-3m", "cell": {"a": 11.609}, "sites": [["Cs", "8c", 0.25, 0.25, 0.25], ["Hf", "4a", 0, 0, 0], ["I", "24e", 0.2437, 0, 0]]}}, "notes_on_the_results": {"notes": ["The relaxed crystal is itself among the listed phases, one from the Materials Project, and the Materials Project or the COD lists a sample in its space group.", "No moments survive from a start with parallel spins.", "The band gap is indirect, from Γ to X. The least direct gap lies at a point near k = (0.4, 0, 0). Here k is in the reciprocal axes of the conventional cell."]}, "run_times": {"relaxation_and_ground_state": ["Our DFT code, r²SCAN+rVV10 single point, 2 runs (9 atoms): 7 s (16 k-points) and 12 s (3×3×3 k-mesh, spin-polarised) on 4 vCPUs (AMD EPYC).", "Our DFT code, r²SCAN+rVV10 relaxation (9 atoms, 3×3×3 k-mesh, 5 steps): 15 s on 4 vCPUs (AMD EPYC).", "Our DFT code, r²SCAN+rVV10 relaxation (9 atoms, 5×5×5 k-mesh, 2 steps): 8 s on 16 vCPUs (AMD EPYC).", "Our DFT code, r²SCAN+rVV10 single point with band energies, 2 runs (9 atoms, 3×3×3 k-mesh): 12 s (bands at 22 k-points) and 13 s (bands at 15 k-points) on 4 vCPUs (AMD EPYC).", "Our DFT code, r²SCAN+rVV10+SOC single point with band energies, 2 runs (9 atoms, 16 k-points): 9 s (bands at 8 k-points) and 10 s (with a search for the band edges over many further k-points) on 16 vCPUs (AMD EPYC).", "Together these used 11 vCPU-minutes."]}}